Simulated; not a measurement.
{"formula": "CsRb2FeCl5", "space_group": "I4/mcm", "property": "orbital make-up of the electronic states", "method": {"name": "r²SCAN+U+rVV10 (U = 2.5 eV on Fe), with Löwdin's projections of the states", "program": "our DFT code", "known_error": "In our tests on eleven compounds of Cr to Ni, VASP's U, which acts on other orbitals than our DFT code's, gave the d states 1 to 9 points more of the valence edge, in one made the lowest empty state another band's, and moved the d states' centre up by up to 0.4 eV and the anion's p down by up to 0.6 in the five where those were compared, while another choice of orbitals often changes a share by 10 to 60% of itself."}, "notes": ["Our DFT code projects the states on free atoms' orbitals, made orthogonal by Löwdin's method, and our own script averages over energy, so counts and shares are approximate.", "A shell's centre is the mean energy of the middle 80% of its filled states, over all its element's atoms, and its marks are the means around their 10% and 90% points. Its count includes its share of the bonds, so a formally empty shell has one too.", "Energies are from the valence-band top, and states are counted down to −12 eV, or −17 for Cs 5p, Rb 4p and Cl 3p. A shell may have gaps between its marks, so its centre is a mean and needn't be a level. Weight in a distant band can pull a mark far out, and the centre too.", "The U lowers the filled states of the shell that it acts on and raises the empty ones, so these figures depend on its size.", "The shares of the highest filled and the lowest empty state are means over any states that are degenerate with them. Those within 0.3 eV can differ, since a flatter band nearby can outweigh that state.", "The rest of the states lies in shells that aren't named, such as most elements' outer s, or in no orbital, as between the atoms. Most metals' empty p shells aren't projected on, so their neighbours' counts and shares take in part of that weight.", "The empty d shell of Cs isn't projected on, so the other atoms' shares take in part of that weight.", "These states are calculated without spin–orbit coupling, which would split Cs 5p and Rb 4p.", "The remaining notes are on the crystal's structure and ground state.", "In our tests on five chlorides and bromides, the gap in r²SCAN with a U was up to 1.5 eV too narrow.", "r²SCAN+U+rVV10 can choose the wrong magnetic order, or give one to a crystal that really has none."], "caution": "The crystal's structure or ground state is in some doubt; see the notes after the results.", "values": {"filled_shells": {"Cs 5p": {"electrons_per_atom": 6.0, "centre_eV": -6.99, "lower_mark_eV": -7.1, "upper_mark_eV": -6.8}, "Rb 4p": {"electrons_per_atom": 6.0, "centre_eV": -9.58, "lower_mark_eV": -9.7, "upper_mark_eV": -9.4}, "Fe 3d": {"electrons_per_atom": 6.2, "centre_eV": -3.62, "lower_mark_eV": -5.2, "upper_mark_eV": -0.5}, "Cl 3p": {"electrons_per_atom": 5.7, "centre_eV": -2.21, "lower_mark_eV": -3.8, "upper_mark_eV": -0.9}}, "shares_within_0.3_eV_of_the_valence_band_top_percent": {"Fe 3d": 75, "Cl 3p": 24, "the rest": 1}, "shares_within_0.3_eV_of_the_conduction_band_bottom_percent": {"Fe 3d": 91, "Cl 3p": 5, "the rest": 4}, "shares_of_the_highest_filled_state_percent": {"Fe 3d": 74, "Cl 3p": 25, "the rest": 1}, "shares_of_the_lowest_empty_state_percent": {"Fe 3d": 90, "Cl 3p": 5, "the rest": 5}}, "structure": {"cell": {"a": 8.741, "c": 14.468}, "sites": [["Cs", "4a", 0, 0, 0.25], ["Rb", "8h", 0.1611, 0.6611, 0], ["Fe", "4b", 0, 0.5, 0.25], ["Cl", "4c", 0, 0, 0], ["Cl", "16l", 0.1445, 0.6445, 0.3512]], "relaxed_in": "r²SCAN+U+rVV10 (U = 2.5 eV on Fe)", "starting_structure": "a calculated one from the Alexandria database"}, "ground_state": {"method": "r²SCAN+U+rVV10", "program": "our DFT code", "energy_above_hull_meV_per_atom": 6, "magnetic_order": "antiferromagnetic", "kind_of_order_is_decided_in_this_method": false}, "notes_on_the_results": {"notes": ["The highest energy at which Cs 5p holds most of the states is −6.84 eV, and the next band begins 1.60 eV above that. The highest energy at which Rb 4p holds most of the states is −9.39 eV, and the next band begins 2.30 eV above that.", "The remaining notes are on the crystal's structure and ground state.", "The magnetic order is undecided, since the lowest states are too close to rank with confidence.", "The gap depends on the order: in r²SCAN+U+rVV10 and on the same k-points, another state, with a net moment of 4.0 μB per formula unit, has a gap that is 0.08 eV narrower.", "The electrons with a U may settle in several states, and this is the lowest that a search found in this cell."]}, "run_times": {"this_property": ["Our DFT code, r²SCAN+U+rVV10 single point with density of states (18 atoms, 4×4×4 k-mesh, 8×8×8 k-mesh for the density of states, spin-polarised): 3.5 min on 16 vCPUs (Intel Xeon)."]}}